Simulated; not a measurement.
{"formula": "CrNiSi", "space_group": "P-62m", "property": "Bader charges", "method": {"name": "r²SCAN, with Bader's analysis of the density", "program": "our DFT code", "known_error": "In our tests on over 100 crystals, our DFT code's and VASP's mean charges of an element differed by 0.01 e in the median, and by about 0.3 e at most, in perchlorates, where our DFT code's match a calculation with all the electrons."}, "notes": ["Sites are numbered by element in the order of the structure's list, and are given only where an element's atoms differ by 0.05 e or more.", "A range is over the atoms of one site, which the magnetic order or its distortion makes unlike.", "A Bader charge is not an oxidation state: in a salt it's usually smaller, and in an alloy it also counts how the atoms share the space.", "Our own script averages the atoms' charges, and gives any maximum of the density on a bond between two like atoms of a non-metal or metalloid to those atoms.", "Electrons between the atoms, as in an electride, count as an atom's unless the density has a maximum there.", "The remaining notes are on the crystal's structure and ground state.", "r²SCAN puts the magnetic metals Cr, Fe and Co too low in energy beside many of their compounds, so one that has been made can seem unstable, most of all where that element is among its competing phases.", "A non-collinear magnetic order, of which none was calculated, may be lower.", "r²SCAN can give a metal moments that are too large, or that the real one lacks, and can choose the wrong order.", "r²SCAN's large moments on Cr made several metals' volumes over 5% too large in our tests."], "caution": "The crystal's structure or ground state is in some doubt; see the notes after the results.", "values": {"mean_charges_e": {"Cr": 0.83, "Ni": -0.6, "Si": -0.23}, "charges_of_unlike_sites_e": {"Si1": -0.07, "Si2": {"from": -0.36, "to": -0.26}}, "mean_basin_volumes_Å3": {"Cr": 10.6, "Ni": 12.5, "Si": 13.6}}, "structure": {"cell": {"a": 5.9, "c": 3.652}, "sites": [["Cr", "3f", 0.4252, 0, 0], ["Ni", "3g", 0.7536, 0, 0.5], ["Si", "1a", 0, 0, 0], ["Si", "2d", "1/3", "2/3", 0.5]], "relaxed_in": "r²SCAN", "starting_structure": "a calculated one from the Open Quantum Materials Database"}, "ground_state": {"method": "r²SCAN", "program": "our DFT code", "energy_above_hull_meV_per_atom": 20, "magnetic_order": "antiferromagnetic"}, "notes_on_the_results": {"notes": ["The remaining notes are on the crystal's structure and ground state.", "The crystal lies 20 meV per atom above another structure of this formula, one from the Materials Project in space group Pnma.", "In its magnetic order, a distortion strains the crystal by up to 0.7% and shifts atoms by up to 0.05 Å, which is averaged out in the structure that is given."]}, "run_times": {"this_property": ["Our DFT code, r²SCAN single point with Bader charges (18 atoms, 700 k-points, spin-polarised): 8.3 min on 16 vCPUs (Intel Xeon)."]}}